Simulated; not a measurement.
{"formula": "Ca8Rh2Au3", "space_group": "Cmmm", "property": "relaxed structure and formation energy", "method": {"name": "r²SCAN", "program": "dft", "known_error": "On alloys and other crystals with few anions or none in our tests, it missed measured formation enthalpies by 0.05 eV per atom and volumes by 1.5% on average. Its competing phases and elements may have used any of our builds. Put on one zero, their energies agreed within 0.13 meV per atom in nine of ten, but about one magnetic run in fifty ended in another state."}, "notes": ["A learned potential took the relaxation's first steps, and DFT finished it. No distortion of lower symmetry was looked for, except any that an order of spins or orbitals brings, so the crystal may be unstable against one.", "The values with spin–orbit coupling rest on a further run, with no atom moved. All the others leave it out.", "The hull is built from a list of measured and predicted phases of these elements, in the same method. Most of those were relaxed by a learned potential and then loosely by DFT, which in a few left the potential's cell as it was.", "In our tests the cohesive energies of 22 transition metals missed by 0.4 eV per atom on average, and a compound carries its elements' errors in proportion.", "The states at the Fermi level are averaged over about 0.1 eV.", "A label such as Ca1 counts that element's sites, in the structure's order.", "The formation energy is relative to fcc Ca, fcc Rh and fcc Au.", "Our list of phases has no other structure of this formula, so none was compared."], "values": {"formation_energy_eV_per_atom": -0.525, "energy_above_hull_meV_per_atom": 65, "cohesive_energy_eV_per_atom": 3.43, "band_gap_eV": 0.0, "states_at_fermi_level_per_eV_per_atom": 0.36, "unenhanced_sommerfeld_coefficient_mJ_per_K2_per_mol_of_atoms": 0.86, "density_g_per_cm3": 5.34, "volume_Å3_per_atom": 26.72, "magnetic_order": "none", "formation_energy_with_spin_orbit_eV_per_atom": -0.531, "band_gap_with_spin_orbit_eV": 0.0, "states_at_fermi_level_with_spin_orbit_per_eV_per_atom": 0.36, "dimensions_of_bonding": 3, "is_polar": false, "nearest_neighbours_Å": {"Ca–Rh": 2.97, "Ca–Au": 3.09}, "neighbours": {"Ca1": "2 Rh at 3.02 Å, 2 Au at 3.10 Å and 6 Ca (1 at 3.34, 4 at 3.49 and 1 at 3.73 Å)", "Ca2": "2 Rh at 2.97 Å, 4 Au (2 at 3.09 and 2 at 3.10 Å) and 5 Ca (1 at 3.34 and 4 at 3.53 Å)", "Ca3": "2 Rh at 2.98 and 3.00 Å, 3 Au (2 at 3.10 and 1 at 3.11 Å) and 6 Ca at 3.35 to 3.70 Å", "Rh": "8 Ca at 2.97 to 3.02 Å and 1 Au at 3.47 Å", "Au1": "8 Ca (4 at 3.10 and 4 at 3.11 Å), 2 Rh at 3.47 Å and 4 Au at 3.51 Å", "Au2": "8 Ca (2 at 3.09 and 6 at 3.10 Å) and 2 Au at 3.51 Å"}, "lowest_mixture_of_other_formulas": [{"formula": "Ca4RhAu", "space_group": "C2/c", "share_of_atoms": 0.577, "formation_energy_eV_per_atom": -0.52, "structure_is_from": "Alexandria"}, {"formula": "Ca3Au2", "space_group": "R-3", "share_of_atoms": 0.337, "formation_energy_eV_per_atom": -0.747, "structure_is_by_analogy": true}, {"formula": "CaRh2", "space_group": "P6_3/mmc", "share_of_atoms": 0.086, "formation_energy_eV_per_atom": -0.448, "structure_is_by_analogy": true}], "energy_above_that_mixture_meV_per_atom": 65}, "structure": {"cell": {"a": 9.916, "b": 14.094, "c": 4.971}, "sites": [["Ca", "4i", 0, 0.1322, 0], ["Ca", "4i", 0, 0.3691, 0], ["Ca", "8q", 0.2474, 0.1312, 0.5], ["Rh", "4j", 0, 0.254, 0.5], ["Au", "2c", 0.5, 0, 0.5], ["Au", "4g", 0.2499, 0, 0]], "relaxed_in": "r²SCAN", "before_relaxation": {"source": "a calculated one from the Alexandria database", "space_group": "Cmmm", "cell": {"a": 9.971, "b": 14.228, "c": 5.01}, "sites": [["Ca", "4i", 0, 0.1323, 0], ["Ca", "4i", 0, 0.3687, 0], ["Ca", "8q", 0.2477, 0.1316, 0.5], ["Rh", "4j", 0, 0.2528, 0.5], ["Au", "2c", 0.5, 0, 0.5], ["Au", "4g", 0.2497, 0, 0]]}}, "notes_on_the_results": {"notes": ["No lower state came from starting with parallel spins."]}, "run_times": {"relaxation_and_ground_state": ["The learned potential PET-MAD, first guess at the structure, which DFT may not use (13 atoms): 14 s on 4 vCPUs (AMD EPYC).", "r²SCAN single point, 4 runs (13 atoms): from 22 s (96 k-points, light settings) to 41 s (96 k-points, spin-polarised, light settings) on 4 vCPUs (Intel Xeon), summing to 2.1 min.", "r²SCAN single point (13 atoms, 250 k-points): 7 s on 16 vCPUs (AMD EPYC).", "r²SCAN relaxation (13 atoms, 120 k-points, 5 steps): 19 s on 16 vCPUs (AMD EPYC).", "r²SCAN single point with band energies (13 atoms, 120 k-points, bands at 124 k-points): 14 s on 16 vCPUs (AMD EPYC).", "r²SCAN single point with density of states (13 atoms, 54 k-points, 432-point k-mesh for the density of states): 18 s on 16 vCPUs (Intel Xeon).", "r²SCAN+SOC single point with density of states (13 atoms, 54 k-points, 432-point k-mesh for the density of states): 57 s on 16 vCPUs (Intel Xeon).", "Together these used 40 vCPU-minutes."]}}